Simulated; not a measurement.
{"formula": "RbInSnBr6", "space_group": "P312", "property": "effective masses", "method": {"name": "r²SCAN+rVV10 without spin–orbit coupling or phonons, as the bare bands' conductivity masses, averaged over each edge's carriers at 300 K", "program": "The DFT code and BoltzTraP2 26.3.1", "known_error": "We have no test on bands as narrow as its holes', whose masses depend strongly on the functional, and whose real carriers often hop as small polarons, while in our tests the electrons' masses of 12 semiconductors were 8% off HSE06's."}, "notes": ["A carrier's mass is the harmonic mean over directions.", "The distance to the next band is the least at one k-point, among the states within 0.1 eV of the edge.", "Spin–orbit coupling on its heavy atoms can change the masses markedly.", "Coordinates of k are in the reciprocal axes of the conventional cell.", "The remaining notes are on the crystal's structure and ground state.", "The gap of a halide in r²SCAN+rVV10 is typically 25 to 35% too narrow, by our tests."], "values": {"electron_mass_mₑ": 0.86, "electron_masses_by_direction_mₑ": {"in the ab plane": 0.97, "along c": 0.71}, "electron_density_of_states_mass_mₑ": 0.82, "effective_density_of_conduction_states_at_300_K_per_cm3": 1.9e+19, "conduction_bottom_at": "Γ", "distance_to_the_next_conduction_band_eV": 1.31, "hole_mass_mₑ": 6.6, "hole_masses_by_direction_mₑ": {"in the ab plane": 7.5, "along c": 5.3}, "hole_density_of_states_mass_mₑ": 7.5, "effective_density_of_valence_states_at_300_K_per_cm3": 5.2e+20, "valence_top_at": "near k = (0.67, −0.33, 0.23)", "distance_to_the_next_valence_band_eV": 1.12}, "structure": {"cell": {"a": 7.408, "c": 7.058}, "sites": [["Rb", "1a", 0, 0, 0], ["In", "1d", "1/3", "2/3", 0.5], ["Sn", "1f", "2/3", "1/3", 0.5], ["Br", "6l", 0.029, 0.3857, 0.2743]], "relaxed_in": "r²SCAN+rVV10", "starting_structure": "a calculated one from the Alexandria database"}, "ground_state": {"method": "r²SCAN+rVV10", "program": "dft", "energy_above_hull_meV_per_atom": 53, "magnetic_order": "none"}, "run_times": {"this_property": ["r²SCAN+rVV10 single point with band energies, 3 runs (9 atoms, 36 k-points): from 18 s (bands at 1 k-point) to 43 s (bands at 41 k-points) on 4 vCPUs (Intel Xeon), summing to 87 s.", "r²SCAN+rVV10 single point with band energies, 3 runs (9 atoms, 36 k-points): from 12 s (bands at 179 k-points) to 37 s (bands at 320 k-points) on 16 vCPUs (Intel Xeon), summing to 67 s.", "BoltzTraP2, band interpolation and Boltzmann transport (9 atoms, 2 bands, 213 irreducible k-points): 3 s on 4 vCPUs (AMD EPYC).", "Together these used 24 vCPU-minutes."]}}